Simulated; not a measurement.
{"formula": "MgNiPtGa", "space_group": "I-4m2", "property": "electric field gradients and quadrupole couplings", "method": {"name": "r²SCAN", "program": "our DFT code", "known_error": "These runs use's own PAW data, which differ from the ground state's."}, "notes": ["The gradients are for atoms at rest. Vzz is the tensor's principal value of largest size. A coupling is the size of eQVzz/h, for the isotope's tabulated quadrupole moment Q (Stone, IAEA, INDC(NDS)-0833, 2021).", "Spin–orbit coupling is left out, which can move the gradients at and beside Pt. In our tests it moved some heavy elements' by next to nothing, and Bi's in Bi₂Se₃ by over half.", "We haven't compared a gradient at Pt with measurement, so the known error doesn't cover it."], "caution": "Some of these results are doubtful; see the notes after them.", "structure": {"cell": {"a": 3.967, "c": 7.033}, "sites": [["Mg", "2a", 0, 0, 0], ["Ni", "2c", 0, 0.5, 0.25], ["Pt", "2d", 0, 0.5, 0.75], ["Ga", "2b", 0, 0, 0.5]], "relaxed_in": "r²SCAN", "starting_structure": "a calculated one from the Alexandria database"}, "values": {"sites": {"Mg": {"Vzz_1e21_V_per_m2": -0.7, "asymmetry": 0.0, "isotope": "25Mg", "quadrupole_coupling_size_MHz": 3.39, "highest_NQR_line_MHz": 1.02}, "Ni": {"Vzz_1e21_V_per_m2": 0.44, "asymmetry": 0.0, "isotope": "61Ni", "quadrupole_coupling_size_MHz": 1.73, "highest_NQR_line_MHz": 0.866}, "Pt": {"Vzz_1e21_V_per_m2": 9.99, "asymmetry": 0.0, "Vzz_axis": "along c"}, "Ga": {"Vzz_1e21_V_per_m2": -1.22, "asymmetry": 0.0, "isotope": "69Ga", "quadrupole_coupling_size_MHz": 5.03, "highest_NQR_line_MHz": 2.51}}}, "ground_state": {"method": "r²SCAN", "program": "our DFT code", "energy_above_hull_meV_per_atom": 91, "magnetic_order": "none"}, "notes_on_the_results": {"notes": ["By Löwdin's projections in our DFT code, Pt's d orbitals hold 9.18 electrons, and dxy + dx²−y² − (dxz + dyz)/2 − dz² is 0.00, with z along the axis of Vzz. These counts move charge from anions to cations, so they compare only between sites with like neighbours, and to about 0.03 electron. A positive imbalance makes Vzz more positive, but uneven p orbitals, which aren't counted, often outweigh it.", "The gradient at Pt is what is left of large parts that cancel.", "The gradient at Ni is less sure than the known error says. In our repeats of gradients over 0.3 × 10²¹ V/m² that passed our other checks, our DFT code's and VASP's sizes differed by over a quarter at 17 of 48 sites of Ni, against 4% of the sites of most other elements.", "At Mg, Ni and Ga, a coarser mesh of k-points may change the gradient by up to a quarter, or by 0.04 × 10²¹ V/m² where it is small."]}, "run_times": {"this_property": ["Our DFT code, r²SCAN single point with electric field gradients (4 atoms, 18,432 k-points): 2.9 min on 4 vCPUs (Intel Xeon).", "Our DFT code, r²SCAN single point with electric field gradients on a coarser k-mesh as a check (4 atoms, 7,776 k-points): 71 s on 4 vCPUs (Intel Xeon).", "Our DFT code, r²SCAN single point (4 atoms, 3,888 k-points): 35 s on 4 vCPUs (AMD EPYC).", "Together these used 19 vCPU-minutes."]}}